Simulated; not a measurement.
{"formula": "Ca3Ni6Sn5", "space_group": "Immm", "property": "relaxed structure and formation energy", "method": {"name": "r²SCAN", "program": "dft", "known_error": "On alloys and other crystals with few anions or none in our tests, it missed measured formation enthalpies by 0.05 eV per atom and volumes by 1.5% on average. Its competing phases and elements may have used any of our builds. Put on one zero, their energies agreed within 0.13 meV per atom in nine of ten, but about one magnetic run in fifty ended in another state."}, "notes": ["A learned potential took the relaxation's first steps, and DFT finished it. No distortion of lower symmetry was looked for, except any that an order of spins or orbitals brings, so the crystal may be unstable against one.", "The values with spin–orbit coupling rest on a further run, with no atom moved. All the others leave it out.", "The hull is built from a list of measured and predicted phases of these elements, in the same method. Most of those were relaxed by a learned potential and then loosely by DFT, which in a few left the potential's cell as it was.", "In our tests the cohesive energies of 22 transition metals missed by 0.4 eV per atom on average, and a compound carries its elements' errors in proportion.", "The states at the Fermi level are averaged over about 0.1 eV.", "A label such as Ca1 counts that element's sites, in the structure's order.", "The formation energy is relative to fcc Ca, ferromagnetic fcc Ni and grey Sn.", "Our list of phases has no other structure of this formula, so none was compared.", "r²SCAN puts grey tin, the reference for Sn, about 0.1 eV per atom too far below white tin, the metal (against the real difference in Mehl et al., arXiv:2010.07168). So a metal's formation energy can be about 0.1 eV too high for each Sn atom, as our fit to measured intermetallics also finds, with a wide scatter. That changes its energy above the hull only where elemental Sn is a competing phase."], "structure": {"cell": {"a": 4.292, "b": 9.872, "c": 12.34}, "sites": [["Ca", "2a", 0, 0, 0], ["Ca", "4i", 0, 0, 0.3088], ["Ni", "4h", 0, 0.1818, 0.5], ["Ni", "8l", 0, 0.2809, 0.1095], ["Sn", "2d", 0.5, 0, 0.5], ["Sn", "8l", 0, 0.3314, 0.3273]], "relaxed_in": "r²SCAN", "before_relaxation": {"source": "a guess, made by putting other elements into another crystal's structure, and relaxing or resizing it with learned potentials", "space_group": "Immm", "cell": {"a": 4.32, "b": 9.808, "c": 12.334}, "sites": [["Ca", "2a", 0, 0, 0], ["Ca", "4i", 0, 0, 0.3076], ["Ni", "4h", 0, 0.1804, 0.5], ["Ni", "8l", 0, 0.2799, 0.1114], ["Sn", "2d", 0.5, 0, 0.5], ["Sn", "8l", 0, 0.3332, 0.3292]]}}, "values": {"formation_energy_eV_per_atom": -0.404, "energy_above_hull_meV_per_atom": 9, "cohesive_energy_eV_per_atom": 4.01, "band_gap_eV": 0.0, "states_at_fermi_level_per_eV_per_atom": 0.6, "unenhanced_sommerfeld_coefficient_mJ_per_K2_per_mol_of_atoms": 1.42, "density_g_per_cm3": 6.77, "volume_Å3_per_atom": 18.67, "magnetic_order": "none", "formation_energy_with_spin_orbit_eV_per_atom": -0.404, "band_gap_with_spin_orbit_eV": 0.0, "states_at_fermi_level_with_spin_orbit_per_eV_per_atom": 0.61, "dimensions_of_bonding": 3, "is_polar": false, "nearest_neighbours_Å": {"Ni–Sn": 2.54, "Ni–Ni": 2.56, "Ca–Ni": 2.96}, "neighbours": {"Ca1": "4 Ni at 3.08 Å, 8 Sn at 3.45 Å and 2 Ca at 3.81 Å [4 more Ni at 3.80 Å]", "Ca2": "6 Ni (2 at 2.96 and 4 at 3.21 Å), 8 Sn (6 at 3.19 and 2 at 3.28 Å) and 1 Ca at 3.81 Å [2 more Ni at 3.71 Å]", "Ni1": "4 Ni at 2.56 Å, 4 Sn (2 at 2.59 and 2 at 2.80 Å) and 2 Ca at 2.96 Å", "Ni2": "4 Sn (2 at 2.54, 1 at 2.55 and 1 at 2.73 Å), 3 Ni (2 at 2.56 and 1 at 2.70 Å) and 3 Ca (1 at 3.08 and 2 at 3.21 Å)", "Sn1": "8 Ni (4 at 2.55 and 4 at 2.80 Å) and 4 Ca at 3.19 Å", "Sn2": "4 Ni (2 at 2.54, 1 at 2.59 and 1 at 2.73 Å), 5 Ca (2 at 3.19, 1 at 3.28 and 2 at 3.45 Å) and 3 Sn (2 at 3.29 and 1 at 3.33 Å)"}, "lowest_mixture_of_other_formulas": [{"formula": "CaNi4Sn2", "space_group": "I4/mcm", "share_of_atoms": 0.6, "formation_energy_eV_per_atom": -0.316, "structure_is_from": "the Materials Project"}, {"formula": "CaSn", "space_group": "Cmcm", "share_of_atoms": 0.257, "formation_energy_eV_per_atom": -0.75, "structure_is_from": "the Materials Project"}, {"formula": "Ni3Sn2", "space_group": "Pnma", "share_of_atoms": 0.143, "formation_energy_eV_per_atom": -0.215, "structure_is_from": "the Materials Project"}], "energy_above_that_mixture_meV_per_atom": 9}, "notes_on_the_results": {"notes": ["The relaxed crystal is itself among the listed phases, one built by analogy with a form of Tb₃Ni₆Sn₅.", "No lower state came from starting with parallel or opposed spins."]}, "run_times": {"relaxation_and_ground_state": ["The learned potential PET-OMat, first guess at the structure, which DFT may not use (14 atoms): 14 s on 4 vCPUs (AMD EPYC).", "r²SCAN single point, 2 runs (14 atoms): 16 s (135 k-points, light settings) and 18 s (40 k-points, spin-polarised) on 4 vCPUs (AMD EPYC).", "r²SCAN single point, 9 runs (14 atoms): from 10 s to 19 s (both of those: 135 k-points, spin-polarised, light settings) on 16 vCPUs, summing to 2.1 min.", "r²SCAN relaxation, 2 runs (14 atoms): 13 s (135 k-points, 5 steps) and 22 s (375 k-points, 4 steps) on 16 vCPUs (AMD EPYC).", "r²SCAN single point with band energies (14 atoms, 160 k-points, bands at 166 k-points): 21 s on 16 vCPUs (AMD EPYC).", "r²SCAN single point with density of states (14 atoms, 81 k-points, 648-point k-mesh for the density of states): 13 s on 16 vCPUs (AMD EPYC).", "r²SCAN+SOC single point with density of states (14 atoms, 81 k-points, 648-point k-mesh for the density of states): 37 s on 16 vCPUs (AMD EPYC).", "Together these used 65 vCPU-minutes."]}}